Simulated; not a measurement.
{"formula": "CaAg(SeO3)2", "space_group": "C2/c", "property": "electric field gradients and quadrupole couplings", "method": {"name": "r²SCAN", "program": "dft", "known_error": "In our tests on 74 crystals, none a known magnet or with a U, 83 quadrupole couplings lay typically 10% from the measured ones, but small ones can be far off, and in four salts with nearly degenerate d orbitals Fe's Mössbauer splittings were mostly 1.6 to 3 times too large."}, "notes": ["The gradients are for atoms at rest. Vzz is the tensor's principal value of largest size. A coupling is the size of eQVzz/h, for the isotope's tabulated quadrupole moment Q (Stone, IAEA, INDC(NDS)-0833, 2021). A site's number counts its element's sites in the structure's order.", "The gradients are those of the magnetic state, whose order, uneven filling of the orbitals or slight distortion can give a site a gradient or an asymmetry that the structure's symmetry forbids. Where it makes a site's atoms differ, the largest is given. An NQR line leaves out the hyperfine field of that order, which would split it.", "The remaining notes are on the crystal's structure and ground state.", "r²SCAN can choose the wrong magnetic order, or give one to a crystal that really has none."], "caution": "Some of these results are doubtful; see the notes after them.", "values": {"sites": {"Ag": {"Vzz_1e21_V_per_m2": 4.57, "asymmetry": 0.87}, "Ca": {"Vzz_1e21_V_per_m2": -0.98, "asymmetry": 0.39, "isotope": "43Ca", "quadrupole_coupling_size_MHz": 0.97, "highest_NQR_line_MHz": 0.205}, "Se": {"Vzz_1e21_V_per_m2": -34.8, "asymmetry": 0.15}, "O1": {"Vzz_1e21_V_per_m2": 12.6, "asymmetry": 0.67, "Vzz_axis": "towards a neighbouring Se", "isotope": "17O", "quadrupole_coupling_size_MHz": 7.82, "highest_NQR_line_MHz": 2.18}, "O2": {"Vzz_1e21_V_per_m2": 12.1, "asymmetry": 0.7, "Vzz_axis": "towards a neighbouring Se", "isotope": "17O", "quadrupole_coupling_size_MHz": 7.48, "highest_NQR_line_MHz": 2.08}, "O3": {"Vzz_1e21_V_per_m2": 14.3, "asymmetry": 0.18, "Vzz_axis": "towards a neighbouring Se", "isotope": "17O", "quadrupole_coupling_size_MHz": 8.86, "highest_NQR_line_MHz": 2.64}}}, "structure": {"cell": {"a": 7.729, "b": 5.315, "c": 14.803, "beta": 91.59}, "sites": [["Ag", "4a", 0, 0, 0], ["Ca", "4e", 0, 0.0668, 0.25], ["Se", "8f", 0.1369, 0.4994, 0.1076], ["O", "8f", 0.0324, 0.2179, 0.621], ["O", "8f", 0.038, 0.2958, 0.4035], ["O", "8f", 0.202, 0.4295, 0.2128]], "relaxed_in": "r²SCAN", "starting_structure": "a calculated one from the Open Quantum Materials Database"}, "ground_state": {"method": "r²SCAN", "program": "dft", "energy_above_hull_meV_per_atom": 64, "magnetic_order": "antiferromagnetic"}, "notes_on_the_results": {"notes": ["By Löwdin's projections, O1's p orbital along the axis of Vzz holds 1.42 electrons, and the two across it 1.77 each on average; O2's p orbital along the axis of Vzz holds 1.43 electrons, and the two across it 1.77 each on average; O3's p orbital along the axis of Vzz holds 1.39 electrons, and the two across it 1.78 each on average. These counts move charge from anions to cations, so they compare only between sites with like neighbours, and to about 0.03 electron. In our tests such counts followed large changes of a gradient, but not always those of about 10%.", "Where the asymmetry is near 1, Vzz's sign and axis say little.", "The remaining notes are on the crystal's structure and ground state.", "Without a U, the gap in r²SCAN of a compound with moments on an open d shell can be several times too narrow."]}, "run_times": {"this_property": ["r²SCAN single point with electric field gradients (40 atoms, 64 k-points, spin-polarised): 1.7 min on 16 vCPUs (AMD EPYC).", "r²SCAN single point (40 atoms, 64 k-points, spin-polarised): 2.3 min on 16 vCPUs (AMD EPYC).", "Together these used 65 vCPU-minutes."]}}